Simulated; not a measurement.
{"formula": "Ag2Zn(CO3)2", "space_group": "R-3", "property": "electronic permittivity and Born charges", "method": {"name": "HSE06 perturbation theory, with the ions held, on the structure from r²SCAN", "program": "dft", "known_error": "In our tests of HSE06 on 19 crystals without moments, the electronic permittivity was typically 2% from the measured one, and at worst 35% too low."}, "notes": ["The indices and the reflectance, at normal incidence, hold well below the gap and above the vibrations, and the polarisability is by Clausius and Mossotti's relation. A single permittivity is a mean over directions, and the single index and the reflectance follow from the mean electronic permittivity. The principal indices are listed lowest first, and the birefringence is their spread.", "Tensors have x along a and y in the plane of a and b, and a Born tensor is that of the atom at its site's listed position, with a row for each direction of the field.", "The structure's stability wasn't tested in HSE06.", "The remaining notes are on the crystal's structure and ground state.", "r²SCAN puts Cu's and Ag's filled d levels too high, so such a compound's gap is typically 0.8 to 1.5 eV too narrow, and can close."], "values": {"electronic_permittivity": 3.37, "refractive_index": 1.84, "principal_refractive_indices": [1.688, 1.906, 1.906], "birefringence": 0.219, "reflectance_below_the_gap": 0.087, "electronic_polarisability_Å3_per_formula_unit": 12.9, "electronic_permittivity_tensor": [[3.63, 0, 0], [0, 3.63, 0], [0, 0, 2.85]], "born_charges_e": [{"site": "Ag", "mean": 1.38, "tensor": [[1.42, 0.05, 0], [-0.05, 1.42, 0], [0, 0, 1.32]]}, {"site": "Zn", "mean": 2.66, "tensor": [[2.68, -0.17, 0], [0.17, 2.68, 0], [0, 0, 2.63]]}, {"site": "C", "mean": 2.49, "tensor": [[3.63, 0.07, 0], [-0.07, 3.63, 0], [0, 0, 0.23]]}, {"site": "O", "mean": -1.74, "tensor": [[-1.41, 0.48, -0.15], [0.5, -2.85, 0.04], [-0.13, -0.07, -0.95]]}]}, "structure": {"cell": {"a": 4.954, "c": 17.21}, "sites": [["Ag", "6c", 0, 0, 0.1937], ["Zn", "3a", 0, 0, 0], ["C", "6c", 0, 0, 0.4036], ["O", "18f", 0.0585, 0.2842, 0.5949]], "relaxed_in": "r²SCAN", "starting_structure": "a calculated one, made by putting other elements into a structure from the Materials Project or the Crystallography Open Database and relaxing it with the learned potential PET-OMat"}, "ground_state": {"method": "r²SCAN", "program": "dft", "energy_above_hull_meV_per_atom": 35, "magnetic_order": "none"}, "run_times": {"this_property": ["HSE06 single point (11 atoms, 36 k-points): 5 s on 16 vCPUs (AMD EPYC).", "HSE06 DFPT permittivity and Born charges with their ground state (11 atoms, 36 k-points, further k-points of its own for the field's response): 61 s on 16 vCPUs (Intel Xeon).", "Together these used 18 vCPU-minutes."]}}